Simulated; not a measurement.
{"formula": "Cs2HfF6", "space_group": "P-3m1", "property": "point defect", "of": {"defect": "Sr on Cs's site"}, "method": {"name": "HSE06 supercell at one k-point, with the atoms held where r²SCAN left them after a search in PBEsol, and corrected for its size", "program": "VASP 6.6.1, with our DFT code for the band gap and the permittivities, and pydefect 0.10.1 for the correction"}, "notes": ["Charges from +1 to −1 were calculated, in a supercell of 54 atoms whose images lie 10.0 Å apart. There, at one mean-value k-point, away from Γ, VASP relaxed eleven defect structures with PBEsol, and then, with r²SCAN, the best at each charge that the defect held. A relaxation stops, often at its first step in the second functional, once it is predicted to gain under 4 meV more in the first or 8 meV in the second, and that gain is counted. One that runs out of steps may have up to 50 meV left. The size correction (after Kumagai and Oba) uses a static permittivity of 7.2 to 7.5 by axis.", "Only the nearest neighbours are listed, so longer bonds may be left out.", "The remaining notes are on the crystal's structure and ground state.", "The gap of a halide in r²SCAN is typically 25 to 35% too narrow, by our tests."], "caution": "Some of these results are doubtful; see the notes after them.", "values": {"host_band_gap_eV": 9.58, "stable_charges": [1, 0], "further_charges_may_be_stable": true, "transition_levels": [{"charges": "+1/0", "above_valence_band_eV": 8.85, "below_conduction_band_eV": 0.72}]}, "structure": {"cell": {"a": 6.382, "c": 4.982}, "sites": [["Cs", "2d", "1/3", "2/3", 0.3033], ["Hf", "1a", 0, 0, 0], ["F", "6i", 0.1514, 0.8486, 0.7778]], "relaxed_in": "r²SCAN", "starting_structure": "a measured one from the Crystallography Open Database"}, "ground_state": {"method": "r²SCAN", "program": "our DFT code", "energy_above_hull_meV_per_atom": 0, "magnetic_order": "none"}, "notes_on_the_results": {"notes": ["VASP then ran HSE06 on two of the defect's structures and on the perfect cell, with the atoms held. Those are the states that were stable in r²SCAN or might become so, and the hybrid hasn't tested any other charge. The valence-band top is the perfect cell's highest level, moved by r²SCAN's step from its k-point to the true top, and the gap of 9.6 eV is HSE06's by our DFT code. These values leave out spin–orbit coupling, which narrows the ground state's gap by 0.06 eV.", "As the Fermi level rises through the gap, the defect's charge goes from +1 to 0. (+1/0) lies 8.85 eV above the valence-band top and 0.72 eV below the conduction-band bottom. No negative state was found to be stable in the gap (but no starting structure put a second electron into the first one's distortion).", "Counting from the valence-band top, the study from r²SCAN's energies, in the same gap, has (+1/0) at 7.47 eV. That study's energy at a charge of 0 isn't plain r²SCAN's, whose self-interaction tends to spread a carrier. The trapped electron's energy is taken from its orbital, as calculated in the same structure without that carrier.", "At a charge of +1, it has 9 F at 2.55 to 3.01 Å, where Cs had 12 F at 3.10 to 3.30 Å (of which 3 F are now 3.72 to 3.79 Å away), and lies 0.5 Å off the site. At a charge of 0, with one unpaired electron and 90% of the atoms' spin on one Hf, it has 8 F at 2.49 to 2.99 Å, where Cs had 12 F at 3.10 to 3.30 Å (of which 4 F are now 3.62 to 3.82 Å away), and lies 0.5 Å off the site, and 3 F atoms have moved 0.6 to 0.8 Å towards the defect's site.", "With self-interaction taken out, the study in r²SCAN traps an electron 2.11 eV from the conduction-band bottom, at a charge of 0. Methods can differ by half an eV or more on such a carrier, even on one structure.", "HSE06 often makes so wide a gap too narrow, by a few tenths of an eV or, in the widest, by over 2 eV, so levels may lie further from one edge or both than is given, and one just inside the true gap may be missed.", "The remaining notes are on the crystal's structure and ground state.", "Learned potentials relaxed some other structures of this formula and put them higher, and DFT didn't calculate them, so one may still be lower."], "on_the_method": {"known_error": "Twenty donors' levels were 0.13 eV from measured ones on average, but the eight deeper than 0.1 eV were 0.3 off and the worst 1.2."}}, "run_times": {"this_property": ["Our DFT code, r²SCAN single point (9 atoms, 60 k-points): 3 s on 4 vCPUs (Intel Xeon Platinum 8488C).", "Our DFT code, HSE06 single point with band energies (9 atoms, 36 k-points, bands at 2 k-points): 36 s on 16 vCPUs (Intel Xeon).", "Our DFT code, r²SCAN single point with band energies (9 atoms, 150 k-points, bands at 4 k-points): 8 s on 4 vCPUs (Intel Xeon 6975P-C).", "Our DFT code, r²SCAN DFPT Γ-point phonons, permittivity and Born charges with their ground state (9 atoms, 60 k-points, further k-points of its own for the field's response): 32 s on 4 vCPUs (AMD EPYC).", "pydefect, finite-size charge corrections, 16 runs: 2 to 3 s each on 4 vCPUs, summing to 35 s.", "Its runs, timed or not, include those on the perfect crystal, and the semilocal search for the defect's structures."]}}